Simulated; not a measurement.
{"formula": "Sc3MgGa12", "space_group": "P4/mmm", "property": "plasma frequency and Fermi velocity", "method": {"name": "r²SCAN", "program": "The DFT code and BoltzTraP2 26.3.1", "known_error": "In our tests on 28 metals, its plasma frequencies missed the measured ones by 13% in the median and were mostly too high, most of all in the magnets Fe and FeSn, at 1.7 and 2.6 times the measured."}, "notes": ["BoltzTraP2 interpolated the bands from 1296 irreducible k-points. The sums over the Fermi surface are at 300 K, without spin–orbit coupling. The plasma frequency is Drude's, unscreened. All electrons are taken to have one mean free path λ, which isn't calculated. Correlations that make electrons heavier are left out."], "structure": {"cell": {"a": 4.084, "c": 16.398}, "sites": [["Sc", "1a", 0, 0, 0], ["Sc", "2g", 0, 0, 0.248], ["Mg", "1b", 0, 0, 0.5], ["Ga", "1c", 0.5, 0.5, 0], ["Ga", "1d", 0.5, 0.5, 0.5], ["Ga", "2h", 0.5, 0.5, 0.2473], ["Ga", "4i", 0, 0.5, 0.1242], ["Ga", "4i", 0, 0.5, 0.3751]], "relaxed_in": "r²SCAN", "starting_structure": "a calculated one from the Alexandria database"}, "values": {"plasma_frequency_eV": 6.07, "rms_fermi_velocity_1e5_m_per_s": 7.67, "resistivity_times_mean_free_path_1e-16_ohm_m2": 11.3, "lowest_plasma_frequency_eV": 5.77, "highest_plasma_frequency_eV": 6.21, "resistivity_times_mean_free_path_along_best_axis_1e-16_ohm_m2": 11.0, "resistivity_times_mean_free_path_along_worst_axis_1e-16_ohm_m2": 12.1}, "ground_state": {"method": "r²SCAN", "program": "dft", "energy_above_hull_meV_per_atom": 34, "magnetic_order": "none"}, "notes_on_the_results": {"notes": ["The plasma frequency is 6.21 eV in the ab plane and 5.77 along c, with a root mean square of 6.07. On their own k-mesh, these sums have 0.41 states per eV and atom at the Fermi level.", "The resistivity times λ is 11.0 × 10⁻¹⁶ Ω m² in the ab plane and 12.1 along c, with a harmonic mean of 11.3."]}, "run_times": {"this_property": ["r²SCAN single point with band energies, 9 runs (16 atoms, 196 k-points): from 14 s (bands at 40 k-points) to 86 s (bands at 1,296 k-points) on 16 vCPUs (Intel Xeon), summing to 6.3 min.", "BoltzTraP2, band interpolation and Boltzmann transport, 5 runs (16 atoms, 9 bands): from 8 s (40 irreducible k-points) to 21 s (1,296 irreducible k-points) on 4 vCPUs (Intel Xeon), summing to 66 s.", "Together these used 1.7 vCPU-hours."]}}